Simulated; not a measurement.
{"formula": "MgZrPd6", "space_group": "P4/mmm", "property": "optical response and colour of a metal", "method": {"name": "r²SCAN", "program": "dft", "known_error": "In our tests on 21 metals, its reflectance near 633 nm missed the measured one by 4 percentage points in the median, but by 19 to 28 in copper, TiN and AuAl₂, and in an earlier test by 38 in VN."}, "notes": ["The spectrum is that of independent particles, without local fields or spin–orbit coupling. The free electrons' damping isn't calculated, but taken as 0.1 eV. The transitions between bands are smeared by 0.1 eV, and their lifetimes, which would smooth peaks and dips, are left out.", "A reflectance is a flat surface's at normal incidence, and the colour is that of its mirror reflection in daylight. They and ε are means over polarisations. The film is free-standing and has that mean ε, and the sunlight is AM1.5G. The sphere is far smaller than the wavelength, and a value for a range is a mean over photon energy. The dip is the lowest clear local minimum from 390 to 750 nm, and its place is only rough.", "The lowest plasmon is taken as the first energy at which ε₁ rises through zero with an ε₂ under 2, or under 5 if that zero is sharp. The strongest peak of energy loss can lie far higher. Over 8 eV ε₁ often grazes zero, so the plasmon can be many eV wide, and another zero could have counted. Its energy hasn't been tested against measurement."], "values": {"unscreened_plasma_energy_of_free_electrons_eV": 4.22, "least_unscreened_plasma_energy_over_polarisations_eV": 4.11, "polarisation_of_plasmon_and_onset": "none, as they are those of the mean ε", "lowest_plasmon_eV": 9.1, "interband_onset_eV": null, "reflectance_percent": {"450 nm": 59, "550 nm": 62, "633 nm": 58, "650 nm": 57}, "permittivity_at_633_nm": {"ε1": 15, "ε2": 35}, "dip_in_reflectance": {"wavelength_nm": 410, "reflectance_percent": 55}, "interband_ε2": {"0.5 eV": 36, "0.75 eV": 32, "1 eV": 17, "1.25 eV": 15, "1.5 eV": 17, "2 eV": 37, "3 eV": 17, "5 eV": 6.2}, "colour_CIELAB": {"L*": 83, "a*": -3, "b*": 3, "C*": 4}, "sunlight_absorbed_by_an_opaque_piece_percent": 43, "daylight_through_a_10_nm_film_percent": 12, "width_of_hyperbolic_range_eV": 0.0, "absorption_of_a_small_sphere_in_water_um2_per_um3": {"400 to 700 nm": 11, "700 to 1350 nm": 4.9}, "mean_interband_ε2_from_800_to_2500_nm": 22}, "structure": {"cell": {"a": 5.623, "c": 3.951}, "sites": [["Mg", "1a", 0, 0, 0], ["Zr", "1c", 0.5, 0.5, 0], ["Pd", "2f", 0, 0.5, 0], ["Pd", "4k", 0.2494, 0.2494, 0.5]], "relaxed_in": "r²SCAN", "starting_structure": "a guess, made by putting other elements into another crystal's structure, and relaxing or resizing it with learned potentials"}, "ground_state": {"method": "r²SCAN", "program": "dft", "energy_above_hull_meV_per_atom": 0, "magnetic_order": "none"}, "notes_on_the_results": {"notes": ["The free electrons' plasma energy is 4.22 eV (4.3 across c and 4.1 along c). The mean ε₁ first rises through zero at 1.07 eV, but with an ε₂ of 17 that is too damped to count as a plasmon. The lowest zero that is sharp, or has little loss, is the plasmon at 9.10 eV.", "Up to 8 eV, the mean ε₂ of the transitions between bands has a local peak of 38 at 2.1 eV. It is already over 1 at 0.3 eV, the lowest energy that is looked at, so no onset is given. A clear window, in which it stays under 1 just above the plasmon, is looked for only where the plasmon lies under 5 eV.", "At 633 nm, depending on the polarisation, it reflects 60% across c and 55% along c, a contrast of 6 points by the unrounded values.", "Between 0.5 and 5 eV, a small sphere of it in water absorbs with its most prominent peak at 1.14 eV, where its cross-section for each volume is 5.9 μm² per μm³ and ε is −3.5 + 17i for the polarisation that absorbs most. By 5 eV that cross-section has risen further, to 86. The sphere's plasmon needs ε₁ near −3.5 and a small ε₂.", "From 2.96 eV to 3.19 eV, ε₁ is negative for one polarisation and positive for another, and that is the widest of several such stretches. But to count as hyperbolic it has to be larger in size than ε₂ in both, and no such range is 0.05 eV wide. Within that stretch it comes nearest at 3.04 eV, where ε is −5.1 + 17i across c and 1.3 + 17i along c."]}, "run_times": {"this_property": ["r²SCAN single point with independent-particle optics (8 atoms, 448 k-points, 112-point k-mesh for the optics, 140 bands, k·p interpolation between the k-points): 92 s on 4 vCPUs (AMD EPYC)."]}}